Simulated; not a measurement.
{"formula": "Mg4ZrNb3N8", "space_group": "R-3m", "property": "plasma frequency and Fermi velocity", "method": {"name": "r²SCAN", "program": "The DFT code and BoltzTraP2 26.3.1", "known_error": "In our tests on 28 metals, its plasma frequencies missed the measured ones by 13% in the median and were mostly too high, most of all in the magnets Fe and FeSn, at 1.7 and 2.6 times the measured."}, "notes": ["BoltzTraP2 interpolated the bands from 344 irreducible k-points. The sums over the Fermi surface are at 300 K, without spin–orbit coupling. The plasma frequency is Drude's, unscreened. All electrons are taken to have one mean free path λ, which isn't calculated. Correlations that make electrons heavier are left out."], "structure": {"cell": {"a": 6.187, "c": 15.45}, "sites": [["Mg", "3a", 0, 0, 0], ["Mg", "9e", 0.5, 0, 0], ["Zr", "3b", 0, 0, 0.5], ["Nb", "9d", 0.5, 0, 0.5], ["N", "6c", 0, 0, 0.2481], ["N", "18h", 0.1638, 0.8362, 0.0858]], "relaxed_in": "r²SCAN", "starting_structure": "a calculated one from the Alexandria database"}, "values": {"plasma_frequency_eV": 4.36, "rms_fermi_velocity_1e5_m_per_s": 5.49, "resistivity_times_mean_free_path_1e-16_ohm_m2": 14.8, "lowest_plasma_frequency_eV": 2.61, "highest_plasma_frequency_eV": 5.01, "resistivity_times_mean_free_path_along_best_axis_1e-16_ohm_m2": 11.3, "resistivity_times_mean_free_path_along_worst_axis_1e-16_ohm_m2": 39.3}, "ground_state": {"method": "r²SCAN", "program": "dft", "energy_above_hull_meV_per_atom": 84, "magnetic_order": "none"}, "notes_on_the_results": {"notes": ["The plasma frequency is 5.01 eV in the ab plane and 2.61 along c, with a root mean square of 4.36. On their own k-mesh, these sums have 0.26 states per eV and atom at the Fermi level.", "The resistivity times λ is 11.3 × 10⁻¹⁶ Ω m² in the ab plane and 39.3 along c, with a harmonic mean of 14.8."]}, "run_times": {"this_property": ["r²SCAN single point with band energies, 5 runs (16 atoms, 320 k-points): from 7 s (bands at 146 k-points) to 15 s (bands at 320 k-points) on 16 vCPUs, summing to 54 s.", "BoltzTraP2, band interpolation and Boltzmann transport, 3 runs (16 atoms, 5 bands): from 4 s (49 irreducible k-points) to 5 s (344 irreducible k-points) on 4 vCPUs (AMD EPYC), summing to 14 s.", "Together these used 15 vCPU-minutes."]}}